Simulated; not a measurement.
{"formula": "AgBiGeTe3", "space_group": "Imm2", "property": "optical response and colour of a metal", "method": {"name": "r²SCAN+rVV10", "program": "dft", "known_error": "In our tests on 21 metals, its reflectance near 633 nm missed the measured one by 4 percentage points in the median, but by 19 to 28 in copper, TiN and AuAl₂, and in an earlier test by 38 in VN."}, "notes": ["The spectrum is that of independent particles, without local fields or spin–orbit coupling. The free electrons' damping isn't calculated, but taken as 0.1 eV. The transitions between bands are smeared by 0.1 eV, and their lifetimes, which would smooth peaks and dips, are left out.", "A reflectance is a flat surface's at normal incidence, and the colour is that of its mirror reflection in daylight. They and ε are means over polarisations. The film is free-standing and has that mean ε, and the sunlight is AM1.5G. The sphere is far smaller than the wavelength, and a value for a range is a mean over photon energy.", "The remaining notes are on the crystal's structure and ground state.", "r²SCAN+rVV10 puts Cu's and Ag's filled d levels too high, so such a compound's gap is typically 0.6 to 1.1 eV too narrow, and can close."], "caution": "Some of these results are doubtful; see the notes after them.", "structure": {"cell": {"a": 4.314, "b": 6.062, "c": 12.947}, "sites": [["Ag", "2a", 0, 0, 0], ["Bi", "2a", 0, 0, 0.3374], ["Ge", "2a", 0, 0, 0.6757], ["Te", "2b", 0, 0.5, 0.016], ["Te", "2b", 0, 0.5, 0.3364], ["Te", "2b", 0, 0.5, 0.6652]], "relaxed_in": "r²SCAN+rVV10", "starting_structure": "a calculated one from the Materials Project"}, "values": {"unscreened_plasma_energy_of_free_electrons_eV": null, "polarisation_of_plasmon_and_onset": "none, as they are those of the mean ε", "lowest_plasmon_eV": null, "interband_onset_eV": null, "reflectance_percent": {"450 nm": 76, "550 nm": 76, "633 nm": 74, "650 nm": 74}, "permittivity_at_633_nm": {"ε1": -19, "ε2": 54}, "interband_ε2": {"0.5 eV": 30, "0.75 eV": 34, "1 eV": 29, "1.25 eV": 61, "1.5 eV": 82, "2 eV": 51, "3 eV": 11, "5 eV": 3.1}, "plasmonic_quality_−ε1/ε2_at_633_nm": 0.35, "colour_CIELAB": {"L*": 90, "a*": -1, "b*": 0, "C*": 1}, "sunlight_absorbed_by_an_opaque_piece_percent": 29, "daylight_through_a_10_nm_film_percent": 9, "width_of_hyperbolic_range_eV": 0.0, "absorption_of_a_small_sphere_in_water_um2_per_um3": {"400 to 700 nm": 7.9, "700 to 1350 nm": 1.5}, "mean_interband_ε2_from_800_to_2500_nm": 47}, "ground_state": {"method": "r²SCAN+rVV10", "program": "dft", "energy_above_hull_meV_per_atom": 63, "magnetic_order": "none"}, "notes_on_the_results": {"notes": ["In this method it is a semimetal, whose few free carriers depend on how the Fermi level is smeared. Their plasma energy comes out about 0.7 eV (0.3 along a, 1.1 along b and 0.5 along c), which is too rough to count as a value, and the plasmon gets none either.", "Up to 8 eV, the mean ε₂ of the transitions between bands has local peaks of 83 at 1.5 eV and 5.1 at 7.2 eV. It is already over 1 at 0.3 eV, the lowest energy that is looked at, so no onset is given.", "Between 0.5 and 5 eV, a small sphere of it in water absorbs with its most prominent peak at 4.92 eV, where its cross-section for each volume is 172 μm² per μm³ and ε is −3.6 + 2.4i for the polarisation that absorbs most. The sphere's plasmon needs ε₁ near −3.5 and a small ε₂.", "From 6.84 eV to 7.19 eV, ε₁ is negative for one polarisation and positive for another, and that is the widest of several such stretches. But to count as hyperbolic it has to be larger in size than ε₂ in both, and no such range is 0.05 eV wide. Within that stretch it comes nearest at 7.08 eV, where ε is −0.42 + 4.7i along a, −0.31 + 5.1i along b and 0.43 + 4.9i along c.", "The remaining notes are on the crystal's structure and ground state.", "Spin–orbit coupling takes the ground state's density of states at the Fermi level from 0.03 to 0.06 per eV per atom."]}, "run_times": {"this_property": ["r²SCAN+rVV10 single point with independent-particle optics (6 atoms, 360 k-points, 180-point k-mesh for the optics, 95 bands, k·p interpolation between the k-points): 86 s on 4 vCPUs (AMD EPYC)."]}}